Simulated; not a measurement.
{"formula": "RbBaVS4", "space_group": "P2_1/m", "property": "electric field gradients and quadrupole couplings", "method": {"name": "r²SCAN+rVV10", "program": "dft", "known_error": "In our tests on 74 crystals, 83 quadrupole couplings of various elements lay typically 10% from the measured ones, and within 25% four times in five, though small ones can be far off."}, "notes": ["The gradients are for atoms at rest. Vzz is the tensor's principal value of largest size. A coupling is the size of eQVzz/h, for the isotope's tabulated quadrupole moment Q (Stone, IAEA, INDC(NDS)-0833, 2021). A site's number counts its element's sites in the structure's order.", "The remaining notes are on the crystal's structure and ground state.", "The gap in r²SCAN+rVV10 is typically 20 to 30% too narrow, by our tests."], "caution": "Some of these results are doubtful; see the notes after them.", "structure": {"cell": {"a": 6.642, "b": 6.748, "c": 9.319, "beta": 109.3}, "sites": [["Rb", "2e", 0.1688, 0.25, 0.4112], ["Ba", "2e", 0.2805, 0.25, 0.9693], ["V", "2e", 0.6753, 0.25, 0.7859], ["S", "2e", 0.8378, 0.25, 0.0308], ["S", "2e", 0.8963, 0.25, 0.6641], ["S", "4f", 0.528, 0.0026, 0.2685]], "relaxed_in": "r²SCAN+rVV10", "starting_structure": "a calculated one from the Alexandria database"}, "values": {"sites": {"Rb": {"Vzz_1e21_V_per_m2": -1.51, "asymmetry": 0.59, "isotope": "87Rb", "quadrupole_coupling_size_MHz": 4.87, "highest_NQR_line_MHz": 2.57}, "Ba": {"Vzz_1e21_V_per_m2": -6.76, "asymmetry": 0.82, "isotope": "137Ba", "quadrupole_coupling_size_MHz": 38.6, "highest_NQR_line_MHz": 21.3}, "V": {"Vzz_1e21_V_per_m2": -1.8, "asymmetry": 0.47, "Vzz_axis": "at 20° to its shortest bond (to S)", "isotope": "51V", "quadrupole_coupling_size_MHz": 2.26, "highest_NQR_line_MHz": 0.474}, "S1": {"Vzz_1e21_V_per_m2": 1.35, "asymmetry": 0.19, "isotope": "33S", "quadrupole_coupling_size_MHz": 2.26, "highest_NQR_line_MHz": 1.14}, "S2": {"Vzz_1e21_V_per_m2": 1.49, "asymmetry": 0.76, "isotope": "33S", "quadrupole_coupling_size_MHz": 2.51, "highest_NQR_line_MHz": 1.37}, "S3": {"Vzz_1e21_V_per_m2": 0.64, "asymmetry": 0.51, "isotope": "33S", "quadrupole_coupling_size_MHz": 1.08, "highest_NQR_line_MHz": 0.564}}}, "ground_state": {"method": "r²SCAN+rVV10", "program": "dft", "energy_above_hull_meV_per_atom": 0, "magnetic_order": "none"}, "notes_on_the_results": {"notes": ["By Löwdin's projections, V's d orbitals hold 3.72 electrons, and dxy + dx²−y² − (dxz + dyz)/2 − dz² is −0.07, with z along the axis of Vzz. These counts move charge from anions to cations, so they compare only between sites with like neighbours, and to about 0.03 electron. A positive imbalance makes Vzz more positive, but uneven p orbitals, which aren't counted, often outweigh it.", "Where the asymmetry is near 1, Vzz's sign and axis say little."]}, "run_times": {"this_property": ["r²SCAN+rVV10 single point with electric field gradients (14 atoms, 96 k-points): 7 s on 16 vCPUs (AMD EPYC).", "r²SCAN+rVV10 single point (14 atoms, 96 k-points): 15 s on 16 vCPUs (Intel Xeon).", "Together these used 5.9 vCPU-minutes."]}}